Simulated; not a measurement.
{"formula": "Cs2ZnGe3S8", "space_group": "P2_1/c", "property": "an insulator's band gap by Slater's half-occupation idea, a semilocal stand-in for GW", "method": {"name": "the DFT-1/2 method, starting from the crystal as relaxed in r²SCAN+rVV10", "program": "VASP 6.6.1; Quantum ESPRESSO 7.5 for the free atoms' tabulated potentials", "run_in": "PBEsol-1/2", "in_general": "Ferreira, Marques and Teles's method (2008) adds to PBEsol the change in an atom's potential on losing half an electron, cut off to give the widest gap. It is self-consistent, without spin–orbit coupling. Against Tran and Blaha's measured gaps (2017), ours average 0.3 eV too wide for 32 semiconductors (at worst 1.0), and too narrow for five wide-gap oxides (0.5), seven wide-gap halides (1.0), and copper(I) oxide and halides (0.9). Quantum ESPRESSO's atomic code gives that change in the potential, and VASP the levels. Our own scripts trim the change, add it to the PAW data, choose the shells and radii, and find the band edges.", "caveats": ["Its base functional and its rule for d shells were kept here partly because the alternatives overshot measured gaps further, and this crystal may have been among those compared."]}, "caution": "Some of these results are doubtful; see the notes after them.", "structure": {"cell": {"a": 7.254, "b": 16.974, "c": 15.147, "beta": 125.58}, "sites": [["Cs", "4e", 0.1738, 0.0588, 0.3909], ["Cs", "4e", 0.2118, 0.6523, 0.4404], ["Zn", "4e", 0.1977, 0.1462, 0.7375], ["Ge", "4e", 0.3107, 0.6467, 0.7697], ["Ge", "4e", 0.4689, 0.0217, 0.1966], ["Ge", "4e", 0.4718, 0.6843, 0.207], ["S", "4e", 0.1984, 0.6453, 0.8757], ["S", "4e", 0.1578, 0.5433, 0.6508], ["S", "4e", 0.157, 0.7501, 0.1521], ["S", "4e", 0.3261, 0.0333, 0.8474], ["S", "4e", 0.317, 0.2358, 0.3357], ["S", "4e", 0.3515, 0.1417, 0.12], ["S", "4e", 0.3463, 0.5638, 0.1297], ["S", "4e", 0.32, 0.1483, 0.6264]], "relaxed_in": "r²SCAN+rVV10", "starting_structure": "a calculated one from the Open Quantum Materials Database"}, "values": {"band_gap_in_PBEsol-1/2_in_eV": 2.74, "excess_of_the_least_direct_gap_over_the_band_gap_in_PBEsol-1/2_in_eV": 0.09}, "notes_on_the_results": {"notes": ["Band gap in PBEsol-1/2, by VASP, on the structure that r²SCAN+rVV10 gave: 2.74 eV, indirect, from a point near k = (0.5, 0, −0.83) to Γ. The least direct gap is 2.83 eV, at Γ. Here k is in the reciprocal axes of the conventional cell.", "In plain PBEsol, the valence top's projection on the atoms' orbitals is 91% S p. Half an electron was taken from S 3p.", "The radius was scanned on a coarser k-mesh, where plain PBEsol gives a gap of 2.05 eV. With S 3p's potential cut off at 1.57, 1.83 and 2.14 Å, the gap is 2.69, 2.74 and 2.59 eV, so 1.76 Å was taken, at the peak of a curve through those.", "With the correction, Zn 3d holds 10% of the top on that mesh, short of the quarter from which a shell is corrected. Correcting it too would give 2.99 eV there, in place of 2.74. That threshold is only a convention, and a like crystal may fall on its other side.", "With the correction, the projection is 84% S p and 10% Zn d at the valence top, and 44% S p and 40% Ge s at the conduction bottom. Both edges have much S p in them. The correction lowers all of a shell's orbitals alike, so the method is unreliable for such a gap.", "Band gap in r²SCAN+rVV10 itself, by our DFT code in the ground state: 2.41 eV, indirect, from a point near k = (0.5, 0, −0.72) to Γ."], "on_the_method": {"caveats": ["With the correction, the projection is 84% S p and 10% Zn d at the valence top, and 44% S p and 40% Ge s at the conduction bottom. Both edges have much S p in them. The correction lowers all of a shell's orbitals alike, so the method is unreliable for such a gap."]}}, "run_times": {"this_calculation": ["VASP, PBEsol-1/2 ground state and band-edge search, with the coarser runs that choose the correction (56 atoms, 8 k-points): 91 min on 60 vCPUs (Intel Xeon)."]}}